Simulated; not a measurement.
{"formula": "LiCoAs", "space_group": "P4/nmm", "property": "plasma frequency and Fermi velocity", "method": {"name": "r²SCAN", "program": "The DFT code and BoltzTraP2 26.3.1", "known_error": "In our tests on 28 metals, its plasma frequencies missed the measured ones by 13% in the median and were mostly too high, most of all in the magnets Fe and FeSn, at 1.7 and 2.6 times the measured."}, "notes": ["BoltzTraP2 interpolated the bands from 520 irreducible k-points. The sums over the Fermi surface are at 300 K, without spin–orbit coupling, averaged over magnetic domains. The plasma frequency is Drude's, unscreened. All electrons are taken to have one mean free path λ, which isn't calculated. Correlations that make electrons heavier are left out.", "These are the figures of the magnetic order that is given, and can change much with that order.", "The remaining notes are on the crystal's structure and ground state.", "r²SCAN can give a metal moments that are too large, or that the real one lacks, and can choose the wrong order."], "caution": "The crystal's structure or ground state is in some doubt; see the notes after the results.", "structure": {"origin_choice": 2, "cell": {"a": 3.782, "c": 6.019}, "sites": [["Li", "2c", 0.25, 0.25, 0.3297], ["Co", "2a", 0.75, 0.25, 0], ["As", "2c", 0.25, 0.25, 0.7755]], "relaxed_in": "r²SCAN", "starting_structure": "a calculated one from the Materials Project"}, "values": {"plasma_frequency_eV": 3.16, "rms_fermi_velocity_1e5_m_per_s": 3.2, "resistivity_times_mean_free_path_1e-16_ohm_m2": 17.1, "lowest_plasma_frequency_eV": 2.06, "highest_plasma_frequency_eV": 3.59, "resistivity_times_mean_free_path_along_best_axis_1e-16_ohm_m2": 13.1, "resistivity_times_mean_free_path_along_worst_axis_1e-16_ohm_m2": 43.2}, "ground_state": {"method": "r²SCAN", "program": "dft", "energy_above_hull_meV_per_atom": 0, "magnetic_order": "antiferromagnetic"}, "notes_on_the_results": {"notes": ["The plasma frequency is 3.59 eV in the ab plane and 2.06 along c, with a root mean square of 3.16. On their own k-mesh, these sums have 0.53 states per eV and atom at the Fermi level.", "The resistivity times λ is 13.1 × 10⁻¹⁶ Ω m² in the ab plane and 43.2 along c, with a harmonic mean of 17.1.", "The remaining notes are on the crystal's structure and ground state.", "In its magnetic order, a distortion strains the crystal by up to 1.2%, which is averaged out in the structure that is given."]}, "run_times": {"this_property": ["r²SCAN single point with band energies, 5 runs (12 atoms, 600 k-points, spin-polarised): from 14 s (bands at 77 k-points) to 52 s (bands at 520 k-points) on 16 vCPUs (AMD EPYC), summing to 2.6 min.", "BoltzTraP2, band interpolation and Boltzmann transport, 3 runs (12 atoms, 12 bands): from 4 s (77 irreducible k-points) to 6 s (197 irreducible k-points) on 4 vCPUs (AMD EPYC), summing to 15 s.", "Together these used 43 vCPU-minutes."]}}